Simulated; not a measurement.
{"formula": "La5NiGe3", "space_group": "P6_3/mcm", "property": "plasma frequency and Fermi velocity", "method": {"name": "r²SCAN", "program": "The DFT code and BoltzTraP2 26.3.1", "known_error": "In our tests on 28 metals, its plasma frequencies missed the measured ones by 13% in the median and were mostly too high, most of all in the magnets Fe and FeSn, at 1.7 and 2.6 times the measured."}, "notes": ["BoltzTraP2 interpolated the bands from 616 irreducible k-points. The sums over the Fermi surface are at 300 K, without spin–orbit coupling. The plasma frequency is Drude's, unscreened. All electrons are taken to have one mean free path λ, which isn't calculated. Correlations that make electrons heavier are left out."], "structure": {"cell": {"a": 9.022, "c": 7.199}, "sites": [["La", "4d", "1/3", "2/3", 0], ["La", "6g", 0.2463, 0, 0.25], ["Ni", "2b", 0, 0, 0], ["Ge", "6g", 0.597, 0, 0.25]], "relaxed_in": "r²SCAN", "starting_structure": "a calculated one from the Alexandria database"}, "values": {"plasma_frequency_eV": 1.89, "rms_fermi_velocity_1e5_m_per_s": 2.25, "resistivity_times_mean_free_path_1e-16_ohm_m2": 33.9, "lowest_plasma_frequency_eV": 1.55, "highest_plasma_frequency_eV": 2.42, "resistivity_times_mean_free_path_along_best_axis_1e-16_ohm_m2": 21.2, "resistivity_times_mean_free_path_along_worst_axis_1e-16_ohm_m2": 48.2}, "ground_state": {"method": "r²SCAN", "program": "dft", "energy_above_hull_meV_per_atom": 105, "magnetic_order": "none"}, "notes_on_the_results": {"notes": ["The plasma frequency is 1.55 eV in the ab plane and 2.42 along c, with a root mean square of 1.89. On their own k-mesh, these sums have 0.76 states per eV and atom at the Fermi level.", "The resistivity times λ is 48.2 × 10⁻¹⁶ Ω m² in the ab plane and 21.2 along c, with a harmonic mean of 33.9."]}, "run_times": {"this_property": ["r²SCAN single point with band energies, 9 runs (18 atoms, 150 k-points): from 22 s (bands at 20 k-points) to 1.7 min (bands at 320 k-points) on 16 vCPUs (Intel Xeon), summing to 11 min.", "BoltzTraP2, band interpolation and Boltzmann transport, 5 runs (18 atoms, 10 bands): from 2 s (20 irreducible k-points) to 6 s (616 irreducible k-points) on 4 vCPUs (AMD EPYC), summing to 17 s.", "Together these used 2.9 vCPU-hours."]}}